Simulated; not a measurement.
{"formula": "Rb3Ce2PuS6", "space_group": "C2/m", "property": "Bader charges", "method": {"name": "r²SCAN+rVV10, with Bader's analysis of the density", "program": "our DFT code", "known_error": "In our tests on over 100 crystals, our DFT code's and VASP's mean charges of an element differed by 0.01 e in the median, and by about 0.3 e at most, in perchlorates, where our DFT code's match a calculation with all the electrons."}, "notes": ["A Bader charge is not an oxidation state: in a salt it's usually smaller, and in an alloy it also counts how the atoms share the space.", "Our own script averages the atoms' charges, and gives any maximum of the density on a bond between two like atoms of a non-metal or metalloid to those atoms.", "The values leave out spin–orbit coupling.", "The remaining notes are on the crystal's structure and ground state.", "r²SCAN leaves the 4f electron of trivalent Ce at the Fermi level, which can make an insulator a metal. A partly filled 4f shell has several states in r²SCAN, and a calculation can end in one that is up to 0.1 eV per atom above the lowest.", "A partly filled 5f shell has several states in r²SCAN, and a calculation can end in one that is up to 0.1 eV per atom above the lowest, with another gap and another ranking of the magnetic orders.", "r²SCAN puts the filled 5f levels of plutonium too high and the empty ones too low, so the real gap may be much wider than r²SCAN's.", "r²SCAN+rVV10 can choose the wrong magnetic order, or give one to a crystal that really has none."], "caution": "The crystal's structure or ground state is in some doubt; see the notes after the results.", "values": {"mean_charges_e": {"Rb": 0.8, "Ce": 1.88, "Pu": 1.84, "S": -1.33}, "mean_basin_volumes_Å3": {"Rb": 28.1, "Ce": 20.7, "Pu": 21.1, "S": 33.9}}, "structure": {"cell": {"a": 7.288, "b": 12.672, "c": 7.971, "beta": 107.81}, "sites": [["Rb", "2a", 0, 0, 0], ["Rb", "4g", 0, 0.3327, 0], ["Ce", "4h", 0, 0.1666, 0.5], ["Pu", "2d", 0, 0.5, 0.5], ["S", "4i", 0.2375, 0, 0.6981], ["S", "8j", 0.2298, 0.3353, 0.6977]], "relaxed_in": "r²SCAN+rVV10", "starting_structure": "a calculated one from the Alexandria database"}, "ground_state": {"method": "r²SCAN+rVV10", "program": "our DFT code", "energy_above_hull_meV_per_atom": 0, "magnetic_order": "ferromagnetic", "kind_of_order_is_decided_in_this_method": false}, "notes_on_the_results": {"notes": ["The remaining notes are on the crystal's structure and ground state.", "The ground state's moments on plutonium are the spins alone, without the orbital moments that spin–orbit coupling brings. The real moments on plutonium, and their order, may be quite different, or they may vanish.", "The magnetic order is undecided, since the lowest states are too close to rank with confidence."]}, "run_times": {"this_property": ["Our DFT code, r²SCAN+rVV10 single point with Bader charges (12 atoms, 108 k-points, spin-polarised): 3.1 min on 16 vCPUs (Intel Xeon)."]}}